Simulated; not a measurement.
{"formula": "LaOsGe3", "space_group": "I4mm", "property": "Bader charges", "method": {"name": "r²SCAN, with Bader's analysis of the density", "program": "our DFT code", "known_error": "In our tests on over 100 crystals, our DFT code's and VASP's mean charges of an element differed by 0.01 e in the median, and by about 0.3 e at most, in perchlorates, where our DFT code's match a calculation with all the electrons."}, "notes": ["Sites are numbered by element in the order of the structure's list, and are given only where an element's atoms differ by 0.05 e or more.", "A Bader charge is not an oxidation state: in a salt it's usually smaller, and in an alloy it also counts how the atoms share the space.", "Our own script averages the atoms' charges, and gives any maximum of the density on a bond between two like atoms of a non-metal or metalloid to those atoms.", "Electrons between the atoms, as in an electride, count as an atom's unless the density has a maximum there.", "The values leave out spin–orbit coupling."], "values": {"mean_charges_e": {"La": 1.59, "Os": -1.03, "Ge": -0.19}, "charges_of_unlike_sites_e": {"Ge1": -0.41, "Ge2": -0.08}, "mean_basin_volumes_Å3": {"La": 21.6, "Os": 22.7, "Ge": 18.9}}, "structure": {"cell": {"a": 4.452, "c": 10.18}, "sites": [["La", "2a", 0, 0, 0], ["Os", "2a", 0, 0, 0.3396], ["Ge", "2a", 0, 0, 0.5723], ["Ge", "4b", 0, 0.5, 0.2389]], "relaxed_in": "r²SCAN", "starting_structure": "a calculated one from the Materials Project"}, "ground_state": {"method": "r²SCAN", "program": "our DFT code", "energy_above_hull_meV_per_atom": 0, "magnetic_order": "none"}, "run_times": {"this_property": ["Our DFT code, r²SCAN single point with Bader charges (5 atoms, 864 k-points): 21 s on 4 vCPUs (AMD EPYC)."]}}